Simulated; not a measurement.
{"formula": "Mn2PdN", "space_group": "R-3m", "property": "magnetic ground state among collinear orders", "method": {"name": "r²SCAN", "program": "dft", "known_error": "On metals of V to Ni other than oxides and halides in our tests, it told rightly whether a magnet has a net moment or is an antiferromagnet in 82 of 96, made strong magnets' net moments 14% too large on average, and gave moments to 13 of 22 that have no magnetic order. Its competing phases and elements may have used any of our builds. Put on one zero, their energies agreed within 0.13 meV per atom in nine of ten, but about one magnetic run in fifty ended in another state."}, "notes": ["The moments are spins alone, and a site's is that within a sphere whose radius is about 0.4 of its atom's shortest bond.", "Plain r²SCAN's moments in the antiferromagnetic metals that we tested were about right where the measured ones are large, but 1 to 2 μB too high where those are about 2 μB or less. Plain r²SCAN also gives moments, small or large, to many metals that have no magnetic order.", "r²SCAN's large moments on Mn made several metals' volumes over 5% too large in our tests."], "caution": "Some of these results are doubtful; see the notes after them.", "values": {"magnetic_order": "antiferromagnetic", "kind_of_order_is_decided_in_this_method": true, "net_moment_μB_per_formula_unit": 0.0, "site_moments_μB": {"Mn": [3.4, -3.4]}, "list_of_orders": [{"order": "the ground state's order (spins opposed in 2/3 of the Mn–Mn pairs at 2.90 Å, 1/3 at 4.10 Å and 2/3 at 4.50 Å)", "energy_meV_per_magnetic_atom": -216}, {"order": "spins opposed in 2/3 of the Mn–Mn pairs at 2.90 Å, none at 4.10 Å and 1/3 at 4.50 Å", "energy_meV_per_magnetic_atom": -214}, {"order": "spins opposed in 2/3 of the Mn–Mn pairs at 2.90 Å, 1/3 at 4.10 Å and 1/3 at 4.50 Å", "energy_meV_per_magnetic_atom": -208}, {"order": "spins opposed in 2/3 of the Mn–Mn pairs at 2.90 Å, none at 4.10 Å and 2/3 at 4.50 Å", "energy_meV_per_magnetic_atom": -198}, {"order": "spins opposed in 5/9 of the Mn–Mn pairs at 2.90 Å, all at 4.10 Å and 2/3 at 4.50 Å", "energy_meV_per_magnetic_atom": -160}, {"order": "parallel spins", "energy_meV_per_magnetic_atom": 0}]}, "structure": {"cell": {"a": 2.925, "c": 19.773}, "sites": [["Mn", "6c", 0, 0, 0.2257], ["Pd", "3a", 0, 0, 0], ["N", "3b", 0, 0, 0.5]], "relaxed_in": "r²SCAN", "starting_structure": "a calculated one from the Alexandria database"}, "ground_state": {"method": "r²SCAN", "program": "dft", "energy_above_hull_meV_per_atom": 71}, "notes_on_the_results": {"notes": ["By their coarse meshes of k-points, the list's energies can be several meV off.", "Spins are opposed in 2/3 of the Mn–Mn pairs at 2.88 Å and in 2/3 at 2.93 Å. The pairs that N bridges at over 140° are Mn–N–Mn at 4.11 Å (180°), 1/3 opposed.", "This is the lowest state found from 13 collinear starts. The list's distances and energies, per Mn, are from rougher runs with fewer k-points, on the structure relaxed from parallel spins. With the two compared states relaxed and with the full k-points, this state lies 236 meV per Mn below parallel spins. The list leaves out further states, from −163 up.", "By our own fit to the orders' energies, the Mn–Mn pairs at 2.90 Å favour opposed spins, yet this order has 1/3 of them parallel. So a non-collinear order, which this search leaves out, may be lower.", "In its magnetic order, a distortion strains the crystal by up to 0.9% and shifts atoms by up to 0.05 Å, which is averaged out in the structure that is given. Before that averaging, Mn has 3 N (1 at 2.02, 1 at 2.04 and 1 at 2.10 Å)."]}}